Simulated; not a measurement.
{"formula": "Na2AcTcN4", "space_group": "Pmn2_1", "property": "effective masses", "method": {"name": "r²SCAN without spin–orbit coupling or phonons, as the bare bands' conductivity masses, averaged over each edge's carriers at 300 K", "program": "The DFT code and BoltzTraP2 26.3.1"}, "notes": ["A carrier's mass is the harmonic mean over directions.", "The distance to the next band is the least at one k-point, among the states within 0.1 eV of the edge.", "Spin–orbit coupling on its heavy atoms can change the masses markedly.", "Coordinates of k are in the reciprocal axes of the conventional cell.", "The remaining notes are on the crystal's structure and ground state.", "The gap in r²SCAN is typically 20 to 30% too narrow, by our tests."], "caution": "Some of these results are doubtful; see the notes after them.", "values": {"electron_mass_mₑ": 2.1, "electron_masses_by_direction_mₑ": {"along c": 1.5, "along a": 2.5, "along b": 3.0}, "electron_density_of_states_mass_mₑ": 5.1, "effective_density_of_conduction_states_at_300_K_per_cm3": 2.9e+20, "conduction_bottom_at": "near k = (0.5, 0.25, 0.4)", "distance_to_the_next_conduction_band_eV": 0.0, "hole_mass_mₑ": 3.7, "hole_masses_by_direction_mₑ": {"along c": 3.0, "along a": 3.4, "along b": 5.4}, "hole_density_of_states_mass_mₑ": 9.1, "effective_density_of_valence_states_at_300_K_per_cm3": 6.9e+20, "valence_top_at": "zone-boundary point k = (0.5, 0.5, 0.5)", "distance_to_the_next_valence_band_eV": 0.0}, "structure": {"cell": {"a": 7.191, "b": 6.756, "c": 5.727}, "sites": [["Na", "4b", 0.2392, 0.1395, 0], ["Ac", "2a", 0, 0.3901, 0.4909], ["Tc", "2a", 0, 0.6894, 0.0172], ["N", "2a", 0, 0.4217, 0.9733], ["N", "2a", 0, 0.7189, 0.3275], ["N", "4b", 0.2093, 0.7986, 0.9005]], "relaxed_in": "r²SCAN", "starting_structure": "a calculated one from the Alexandria database"}, "ground_state": {"method": "r²SCAN", "program": "dft", "energy_above_hull_meV_per_atom": 5, "magnetic_order": "none"}, "notes_on_the_results": {"notes": ["Two bands meet at the valence top, to within 5 meV."], "on_the_method": {"known_error": "We have no test on bands as narrow as its holes', whose masses depend strongly on the functional, and whose real carriers often hop as small polarons, while in our tests the electrons' masses of 12 semiconductors were 8% off HSE06's."}}, "run_times": {"this_property": ["r²SCAN single point with band energies, 2 runs (16 atoms, 36 k-points): 11 s (bands at 2 k-points) and 25 s (bands at 42 k-points) on 4 vCPUs (AMD EPYC).", "r²SCAN single point with band energies, 5 runs (16 atoms, 36 k-points): from 21 s (bands at 173 k-points) to 70 s (bands at 320 k-points) on 16 vCPUs, summing to 3.8 min.", "BoltzTraP2, band interpolation and Boltzmann transport (16 atoms, 10 bands, 678 irreducible k-points): 20 s on 4 vCPUs (Intel Xeon).", "Together these used 64 vCPU-minutes."]}}